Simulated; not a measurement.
{"formula": "CsK4ReO6", "space_group": "C2/m", "property": "band gap", "method": {"name": "HSE06, without phonons or spin–orbit coupling, but for the values that name the coupling", "program": "dft", "known_error": "In our tests on 25 oxides of early transition metals to which it gave 2 to 4 eV, HSE06 missed the measured gap, mostly an edge of absorption, by 0.4 eV on average, and was usually too wide."}, "notes": ["The change that spin–orbit coupling makes to the gap is from HSE06 made self-consistent with it.", "Coordinates of k are in the reciprocal axes of the conventional cell."], "structure": {"cell": {"a": 6.487, "b": 10.853, "c": 6.292, "beta": 106.09}, "sites": [["Cs", "2a", 0, 0, 0], ["K", "4g", 0, 0.3413, 0], ["K", "4h", 0, 0.1662, 0.5], ["Re", "2d", 0, 0.5, 0.5], ["O", "4i", 0.3164, 0, 0.6891], ["O", "8j", 0.1708, 0.3763, 0.6779]], "relaxed_in": "r²SCAN", "starting_structure": "a calculated one from the Open Quantum Materials Database"}, "values": {"band_gap_eV": 3.68, "gap_type": "indirect", "valence_top_at": "zone-boundary point k = (0.5, 0.5, 0)", "conduction_bottom_at": "zone-boundary point k = (0.5, 0.5, −0.5)", "least_direct_gap_eV": 3.78, "least_direct_gap_at": "zone-boundary point k = (0.5, 0.5, −0.5)", "band_gap_with_spin_orbit_eV": 3.62, "least_direct_gap_with_spin_orbit_eV": 3.72}, "ground_state": {"method": "r²SCAN", "program": "dft", "energy_above_hull_meV_per_atom": 15, "band_gap_eV": 2.71, "band_gap_with_spin_orbit_eV": 2.65, "magnetic_order": "none"}, "run_times": {"this_property": ["HSE06 single point with band energies, 2 runs (12 atoms): 12 s (3×3×3 k-mesh, bands at 2 k-points) and 19 s (48 k-points, bands at 3 k-points) on 16 vCPUs (Intel Xeon).", "HSE06+SOC single point with band energies (12 atoms, 3×3×3 k-mesh, bands at 2 k-points): 85 s on 16 vCPUs (Intel Xeon).", "Together these used 31 vCPU-minutes."]}}